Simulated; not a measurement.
{"formula": "MnPd2Au2", "space_group": "C2/m", "property": "orbital make-up of the electronic states", "method": {"name": "r²SCAN, with Löwdin's projections of the states", "program": "our DFT code", "known_error": "In our tests on 61 crystals, our DFT code and VASP agreed within 0.05 eV on a centre and 1 point on a share nine times in ten, but another choice of orbitals often changes a share by 10 to 60% of itself, and typically moves a centre by 0.1 eV, or by 0.3 for an early metal's d and 0.7 for a metal's p."}, "notes": ["Our DFT code projects the states on free atoms' orbitals, made orthogonal by Löwdin's method, and our own script averages over energy, so counts and shares are approximate.", "A shell's centre is the mean energy of the middle 80% of its filled states, over all its element's atoms, and its marks are the means around their 10% and 90% points. Its count includes its share of the bonds, so a formally empty shell has one too.", "Energies are from the Fermi level, and states are counted down to −12 eV. A shell may have gaps between its marks, so its centre is a mean and needn't be a level. Weight in a distant band can pull a mark far out, and the centre too.", "Densities of states are of both spins, and are converged to about 5%, except beside narrow peaks and in dips. Those at the Fermi level are averaged over about 0.1 eV, so beside a steep edge they take in its tail.", "These states are calculated without spin–orbit coupling, which would split Au 5d.", "The remaining notes are on the crystal's structure and ground state.", "r²SCAN can give a metal moments that are too large, or that the real one lacks, and can choose the wrong order."], "caution": "Some of these results are doubtful; see the notes after them.", "values": {"filled_shells": {"Mn 3d": {"electrons_per_atom": 5.4, "centre_eV": -3.33, "lower_mark_eV": -5.3, "upper_mark_eV": -1.6}, "Pd 4d": {"electrons_per_atom": 9.5, "centre_eV": -2.49, "lower_mark_eV": -5.0, "upper_mark_eV": -1.0}, "Au 5d": {"electrons_per_atom": 9.7, "centre_eV": -4.52, "lower_mark_eV": -6.0, "upper_mark_eV": -2.0}}, "states_at_the_fermi_level_per_eV_per_atom": 0.33, "mean_states_per_eV_per_atom_in_ranges_from_the_fermi_level": {"−1.5 to 0 eV": 0.95, "−0.3 to 0 eV": 0.39, "0 to 0.3 eV": 0.33, "0 to 1.5 eV": 0.37}, "shares_at_the_fermi_level_percent": {"Pd 4d": 31, "Mn 3d": 12, "Au 5d": 10, "the rest": 47}, "states_at_the_fermi_level_per_eV_per_atom_of_its_element": {"Mn 3d": 0.2, "Pd 4d": 0.25, "Au 5d": 0.082}}, "structure": {"cell": {"a": 8.941, "b": 3.967, "c": 8.992, "beta": 90.35}, "sites": [["Mn", "4i", 0.2456, 0, 0.2449], ["Pd", "4i", 0.3498, 0, 0.9482], ["Pd", "4i", 0.4503, 0, 0.6527], ["Au", "4i", 0.0532, 0, 0.8506], ["Au", "4i", 0.1508, 0, 0.5503]], "relaxed_in": "r²SCAN", "starting_structure": "a calculated one from the Alexandria database"}, "ground_state": {"method": "r²SCAN", "program": "our DFT code", "energy_above_hull_meV_per_atom": 30, "magnetic_order": "antiferromagnetic"}, "notes_on_the_results": {"notes": ["Within 1.5 eV of the Fermi level the density of states, per eV and atom and averaged over about 0.1 eV, is highest (1.81) at the lower end of that range. Within 1.5 eV of the Fermi level it is lowest (0.32) at +0.30 eV.", "The rest of the states lies in shells that aren't named, such as most elements' outer s, or in no orbital, as between the atoms. At the Fermi level it is so large that the named shells are a poor description. Most metals' empty p shells aren't projected on, so their neighbours' counts and shares take in part of that weight."]}, "run_times": {"this_property": ["Our DFT code, r²SCAN single point with density of states (20 atoms, 144 k-points, 1,088-point k-mesh for the density of states, spin-polarised): 3.7 min on 16 vCPUs (AMD EPYC)."]}}